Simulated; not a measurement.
{"material": "amorphous Hf₀.₉Sc₀.₁O₁.₉₅ on GaP", "family": "amorphous insulators on silicon, germanium and other cubic channels", "design": {"channel": "GaP", "host": "Hf", "guest": "Sc", "share": 0.1, "nitrogen": 0}, "what": "one periodic stack of amorphous Hf₀.₉Sc₀.₁O₁.₉₅ and GaP(001), with two interfaces", "formula": "Ga48Hf36Sc4O90P40", "method": "A stack is periodic, with two abrupt interfaces on GaP(001), and has no native oxide, interlayer, hydrogen or fixed charge. Both of the channel's faces end in Ga. The insulator has just enough extra anions to take the electrons of the faces' cut bonds. The insulator was melted and quenched between the faces by the learned potential PET-MAD, with every mass set to 25 u, under restraints that keep the channel whole, its back bonds free of anions, the anions apart and the film unpolarised. Then r²SCAN relaxed it for up to about eight steps at one k-point, with the channel's inner planes held, and lined up the two sides by the potentials at their atoms. The insulator's edges are medians over 6 cells of the glass alone, which PET-MAD quenched and r²SCAN relaxed. They are from PBE0 with 1/ε∞ of exact exchange, in one snapshot of PET-MAD's zero-point and 300 K vibrations. The channel's edges are HSE06's at r²SCAN's lattice, with the valence edge raised as spin–orbit coupling raises r²SCAN's. The code is our DFT code, but for the channel's lattice and spin–orbit shift and the glass's ε∞, which are VASP's.", "check_against_measurements": {"summary": "This method failed its check, against internal photoemission from one group on 12 channels and photoemission from seven groups on silicon. Between channels, a change in the insulator's conduction edge over the channel's valence edge was 0.68 eV off (root mean square), where 0.5 was allowed and predicting no change gives 0.70. A change of insulator was 0.69 eV off for electrons, against 0.64, and 0.87 for holes, against 0.92. Without silica, both were about twice as far off as predicting no change. Against internal photoemission, the conduction edges of insulators other than silica lay 0.5 eV too low on silicon, on average, and 0.5 eV too high on germanium. Barriers for holes were 0.7 eV too high on average, and Al₂O₃'s and HfO₂'s on silicon 0.9 to 2.3 eV too high. Nine of the alloy channels weren't compared, SiGe among them. The channel's gap, which the barrier for electrons subtracts, is unchecked, as are the density, the permittivity and the bonds.", "properties": {}}, "caveats": ["The potential feels no long-range field, and it sets where the ions near the interface end up, and so the interface's dipole. Melting eight pairs again in r²SCAN moved their mean barriers by up to 0.7 eV, and the standard errors leave that out.", "A stack has a gap if r²SCAN gives it over 0.3 eV at its one k-point. The others are averaged in, and the mean is unsound if they are the majority.", "By our own rule, a cell is partly crystallised if its cations' strongest Bragg peak is over half a perfect crystal's. Glassy ones have 0.15 to 0.4 of it, and some lie between.", "The hybrid's gaps of these glasses can miss those of real films by about 2 eV either way. Silica's is 9.9 eV against a measured 8.9 (Afanas'ev and Stesmans, 2000)."], "this_stack": {"electron_barrier_ev": 1.246, "hole_barrier_ev": 2.581, "r2scan_gap_at_one_k_point_ev": 2.286}, "mean_of_all_stacks": {"electron_barrier_ev": 1.496, "hole_barrier_ev": 2.329, "percent_with_a_gap": 100.0}, "partly_crystallised": false, "strongest_bragg_peak_of_the_cations": 0.331, "mean_atom_of_the_channel_faces": {"bonds_to_insulator_anions": 2.0, "bonds_to_insulator_cations": 0.125, "bonds_along_the_face": 0.0, "share_with_under_four_bonds": 0.062}, "largest_force_left_ev_angstrom": 0.116, "quench_ps": 13.8, "structure_from_learned_potential": {"lattice_angstrom": [[10.9, 0.0, 0.0], [0.0, 10.9, 0.0], [0.0, 0.0, 31.246]], "sites_fractional": [["Ga", 0.0307, 0.0361, 0.4522], ["Ga", 0.246, 0.2461, 0.434], ["Ga", 0.028, 0.5104, 0.4323], ["Ga", 0.2456, 0.7465, 0.4357], ["Ga", 0.5198, 0.0039, 0.4244], ["Ga", 0.7294, 0.2245, 0.4338], ["Ga", 0.4701, 0.445, 0.4377], ["Ga", 0.7857, 0.7485, 0.454], ["P", 0.1331, 0.3756, 0.3889], ["P", 0.3708, 0.121, 0.3892], ["P", 0.1258, 0.8905, 0.3989], ["P", 0.3797, 0.616, 0.3974], ["P", 0.6194, 0.3637, 0.3906], ["P", 0.8804, 0.1146, 0.3979], ["P", 0.6493, 0.8606, 0.3956], ["P", 0.8719, 0.6217, 0.398], ["Ga", 0.9969, 0.2467, 0.3507], ["Ga", 0.2458, 0.9972, 0.3484], ["Ga", 0.9983, 0.755, 0.3535], ["Ga", 0.2553, 0.5057, 0.3482], ["Ga", 0.4954, 0.2459, 0.3467], ["Ga", 0.7563, 0.9955, 0.3505], ["Ga", 0.5069, 0.7475, 0.3527], ["Ga", 0.7467, 0.4999, 0.3506], ["P", 0.125, 0.125, 0.3052], ["P", 0.375, 0.375, 0.3052], ["P", 0.125, 0.625, 0.3052], ["P", 0.375, 0.875, 0.3052], ["P", 0.625, 0.125, 0.3052], ["P", 0.875, 0.375, 0.3052], ["P", 0.625, 0.625, 0.3052], ["P", 0.875, 0.875, 0.3052], ["Ga", 0.0, 0.0, 0.2616], ["Ga", 0.25, 0.25, 0.2616], ["Ga", 0.0, 0.5, 0.2616], ["Ga", 0.25, 0.75, 0.2616], ["Ga", 0.5, 0.0, 0.2616], ["Ga", 0.75, 0.25, 0.2616], ["Ga", 0.5, 0.5, 0.2616], ["Ga", 0.75, 0.75, 0.2616], ["P", 0.125, 0.375, 0.218], ["P", 0.375, 0.125, 0.218], ["P", 0.125, 0.875, 0.218], ["P", 0.375, 0.625, 0.218], ["P", 0.625, 0.375, 0.218], ["P", 0.875, 0.125, 0.218], ["P", 0.625, 0.875, 0.218], ["P", 0.875, 0.625, 0.218], ["Ga", 0.0, 0.25, 0.1744], ["Ga", 0.25, 0.0, 0.1744], ["Ga", 0.0, 0.75, 0.1744], ["Ga", 0.25, 0.5, 0.1744], ["Ga", 0.5, 0.25, 0.1744], ["Ga", 0.75, 0.0, 0.1744], ["Ga", 0.5, 0.75, 0.1744], ["Ga", 0.75, 0.5, 0.1744], ["P", 0.125, 0.125, 0.1308], ["P", 0.375, 0.375, 0.1308], ["P", 0.125, 0.625, 0.1308], ["P", 0.375, 0.875, 0.1308], ["P", 0.625, 0.125, 0.1308], ["P", 0.875, 0.375, 0.1308], ["P", 0.625, 0.625, 0.1308], ["P", 0.875, 0.875, 0.1308], ["Ga", 0.9932, 0.0044, 0.085], ["Ga", 0.2453, 0.2563, 0.0873], ["Ga", 0.0049, 0.5, 0.0866], ["Ga", 0.2532, 0.7546, 0.0872], ["Ga", 0.4929, 0.0013, 0.0867], ["Ga", 0.7462, 0.2475, 0.0858], ["Ga", 0.4996, 0.4981, 0.087], ["Ga", 0.7513, 0.7526, 0.0876], ["P", 0.1302, 0.3801, 0.0397], ["P", 0.3616, 0.1274, 0.0443], ["P", 0.1381, 0.8913, 0.0438], ["P", 0.3796, 0.6281, 0.0428], ["P", 0.6241, 0.3767, 0.0418], ["P", 0.8541, 0.1168, 0.0386], ["P", 0.6213, 0.8757, 0.0439], ["P", 0.8828, 0.6333, 0.0457], ["Ga", 0.9769, 0.2641, 0.0038], ["Ga", 0.2205, 0.0407, 0.9926], ["Ga", 0.0226, 0.7545, 0.0066], ["Ga", 0.24, 0.5335, 0.997], ["Ga", 0.493, 0.2452, 0.0036], ["Ga", 0.696, 0.0019, 0.9891], ["Ga", 0.5353, 0.7218, 0.0018], ["Ga", 0.7769, 0.4891, 0.0039], ["O", 0.1165, 0.6429, 0.4498], ["O", 0.6038, 0.6191, 0.8846], ["O", 0.4375, 0.8967, 0.4579], ["Hf", 0.1467, 0.9845, 0.6627], ["O", 0.6677, 0.1265, 0.7965], ["O", 0.7317, 0.8508, 0.5572], ["O", 0.8105, 0.0461, 0.5897], ["O", 0.7428, 0.6432, 0.5023], ["Hf", 0.7694, 0.1917, 0.852], ["O", 0.0456, 0.9922, 0.6026], ["O", 0.4416, 0.3028, 0.8771], ["O", 0.2103, 0.5344, 0.5552], ["Hf", 0.9532, 0.0177, 0.9358], ["O", 0.0642, 0.1201, 0.9758], ["Hf", 0.7319, 0.7409, 0.6619], ["O", 0.252, 0.7719, 0.4953], ["O", 0.3133, 0.0708, 0.5133], ["O", 0.333, 0.5283, 0.9468], ["O", 0.5492, 0.1047, 0.7092], ["O", 0.3501, 0.5039, 0.7193], ["O", 0.7879, 0.1341, 0.6966], ["O", 0.8389, 0.1292, 0.9071], ["O", 0.1378, 0.2555, 0.5564], ["O", 0.1042, 0.1946, 0.4629], ["O", 0.5919, 0.1226, 0.8742], ["Hf", 0.5581, 0.475, 0.841], ["O", 0.6782, 0.618, 0.9786], ["Hf", 0.2432, 0.9235, 0.8829], ["O", 0.0131, 0.8464, 0.9547], ["O", 0.8041, 0.651, 0.6127], ["O", 0.251, 0.8342, 0.6588], ["Hf", 0.832, 0.4685, 0.6085], ["O", 0.5252, 0.7737, 0.9459], ["O", 0.0498, 0.6977, 0.7859], ["O", 0.4026, 0.2624, 0.5634], ["O", 0.9449, 0.4194, 0.6545], ["O", 0.9682, 0.8858, 0.6725], ["Hf", 0.2826, 0.702, 0.7102], ["Hf", 0.4146, 0.1174, 0.6589], ["O", 0.9422, 0.1919, 0.8279], ["Hf", 0.2978, 0.4084, 0.8984], ["O", 0.6975, 0.3706, 0.6362], ["O", 0.6203, 0.2856, 0.5323], ["Hf", 0.3812, 0.8871, 0.5164], ["O", 0.6133, 0.855, 0.7611], ["O", 0.3551, 0.8667, 0.7358], ["O", 0.5692, 0.4842, 0.4814], ["Hf", 0.6494, 0.2491, 0.6852], ["O", 0.7694, 0.904, 0.947], ["Hf", 0.1146, 0.1596, 0.8412], ["O", 0.3545, 0.0793, 0.8669], ["O", 0.1736, 0.4894, 0.7981], ["Hf", 0.0684, 0.6914, 0.9157], ["O", 0.6614, 0.5001, 0.5688], ["Hf", 0.4789, 0.171, 0.8245], ["O", 0.8681, 0.8765, 0.479], ["O", 0.532, 0.0214, 0.5427], ["Sc", 0.4057, 0.6819, 0.9081], ["Hf", 0.88, 0.0331, 0.6487], ["O", 0.083, 0.0311, 0.8914], ["O", 0.108, 0.6278, 0.9778], ["Hf", 0.7128, 0.7152, 0.9257], ["O", 0.1741, 0.2881, 0.8805], ["Hf", 0.3914, 0.7989, 0.6147], ["O", 0.2453, 0.2032, 0.7891], ["Hf", 0.4732, 0.493, 0.6738], ["O", 0.8767, 0.3779, 0.9786], ["Hf", 0.6459, 0.6901, 0.5588], ["O", 0.3805, 0.5377, 0.8589], ["O", 0.2588, 0.0995, 0.6211], ["Hf", 0.0786, 0.3144, 0.6728], ["Hf", 0.1788, 0.0675, 0.5619], ["O", 0.274, 0.1009, 0.7009], ["Hf", 0.2606, 0.0255, 0.7617], ["O", 0.3913, 0.2815, 0.9562], ["O", 0.6282, 0.4001, 0.72], ["O", 0.1124, 0.788, 0.8626], ["O", 0.2801, 0.8959, 0.5731], ["O", 0.5924, 0.158, 0.6215], ["Hf", 0.4742, 0.1768, 0.5089], ["O", 0.1237, 0.9316, 0.7296], ["O", 0.4701, 0.9562, 0.6327], ["Hf", 0.5599, 0.333, 0.5909], ["O", 0.2579, 0.779, 0.9246], ["O", 0.4728, 0.752, 0.5506], ["Hf", 0.9764, 0.8194, 0.7365], ["O", 0.5948, 0.1329, 0.4588], ["O", 0.587, 0.7616, 0.6183], ["O", 0.177, 0.9891, 0.8175], ["O", 0.3784, 0.3124, 0.4665], ["O", 0.3281, 0.6803, 0.7767], ["Hf", 0.0425, 0.5305, 0.7539], ["Hf", 0.2658, 0.3854, 0.5804], ["Sc", 0.1181, 0.6419, 0.5159], ["O", 0.4608, 0.3444, 0.7969], ["O", 0.0266, 0.1393, 0.6702], ["O", 0.3864, 0.6551, 0.6583], ["O", 0.4656, 0.2998, 0.6652], ["Hf", 0.4495, 0.1415, 0.9195], ["O", 0.4385, 0.4647, 0.6079], ["Hf", 0.2059, 0.6577, 0.8277], ["O", 0.8574, 0.9392, 0.756], ["Sc", 0.9991, 0.3035, 0.5099], ["O", 0.1072, 0.6524, 0.709], ["O", 0.8768, 0.3918, 0.5546], ["Sc", 0.2945, 0.3796, 0.7677], ["Hf", 0.9131, 0.8995, 0.541], ["O", 0.8291, 0.6974, 0.7168], ["O", 0.3089, 0.0215, 0.9425], ["O", 0.6182, 0.6138, 0.6883], ["O", 0.0356, 0.0241, 0.5148], ["Hf", 0.7147, 0.5514, 0.7433], ["O", 0.5764, 0.1149, 0.9706], ["O", 0.158, 0.5572, 0.883], ["Hf", 0.693, 0.0135, 0.7467], ["O", 0.0012, 0.7499, 0.5465], ["O", 0.1228, 0.3728, 0.7295], ["Hf", 0.4522, 0.8236, 0.7876], ["O", 0.6084, 0.5821, 0.7926], ["O", 0.8718, 0.4796, 0.7607], ["Hf", 0.6339, 0.9804, 0.5951], ["O", 0.2136, 0.3729, 0.6395], ["O", 0.8826, 0.6686, 0.9124], ["O", 0.8196, 0.3118, 0.4752], ["O", 0.7238, 0.9248, 0.6583], ["O", 0.3649, 0.7972, 0.8491], ["O", 0.6941, 0.3556, 0.8504], ["O", 0.4302, 0.012, 0.792], ["Hf", 0.7218, 0.4398, 0.5081], ["O", 0.0252, 0.4671, 0.4903]]}, "structure_after_r2scan": {"lattice_angstrom": [[10.9, 0.0, 0.0], [0.0, 10.9, 0.0], [0.0, 0.0, 31.246]], "sites_fractional": [["Ga", 0.0261, 0.0296, 0.4498], ["Ga", 0.2466, 0.2455, 0.4351], ["Ga", 0.0273, 0.5093, 0.4296], ["Ga", 0.2439, 0.7431, 0.4318], ["Ga", 0.5315, 0.0118, 0.4242], ["Ga", 0.7347, 0.2346, 0.4328], ["Ga", 0.4719, 0.4446, 0.4371], ["Ga", 0.7859, 0.7583, 0.4521], ["P", 0.136, 0.374, 0.3882], ["P", 0.3724, 0.1193, 0.3905], ["P", 0.1259, 0.8911, 0.3972], ["P", 0.3828, 0.6156, 0.3961], ["P", 0.6191, 0.3655, 0.3892], ["P", 0.8816, 0.1182, 0.397], ["P", 0.6521, 0.8629, 0.3945], ["P", 0.8696, 0.622, 0.3978], ["Ga", 0.9984, 0.2476, 0.35], ["Ga", 0.2476, 0.9981, 0.348], ["Ga", 0.9983, 0.7538, 0.3531], ["Ga", 0.2562, 0.506, 0.3477], ["Ga", 0.4946, 0.245, 0.3468], ["Ga", 0.7582, 0.9988, 0.3497], ["Ga", 0.5075, 0.7488, 0.3519], ["Ga", 0.7467, 0.5008, 0.3501], ["P", 0.125, 0.125, 0.3052], ["P", 0.375, 0.375, 0.3052], ["P", 0.125, 0.625, 0.3052], ["P", 0.375, 0.875, 0.3052], ["P", 0.625, 0.125, 0.3052], ["P", 0.875, 0.375, 0.3052], ["P", 0.625, 0.625, 0.3052], ["P", 0.875, 0.875, 0.3052], ["Ga", 0.0, 0.0, 0.2616], ["Ga", 0.25, 0.25, 0.2616], ["Ga", 0.0, 0.5, 0.2616], ["Ga", 0.25, 0.75, 0.2616], ["Ga", 0.5, 0.0, 0.2616], ["Ga", 0.75, 0.25, 0.2616], ["Ga", 0.5, 0.5, 0.2616], ["Ga", 0.75, 0.75, 0.2616], ["P", 0.125, 0.375, 0.218], ["P", 0.375, 0.125, 0.218], ["P", 0.125, 0.875, 0.218], ["P", 0.375, 0.625, 0.218], ["P", 0.625, 0.375, 0.218], ["P", 0.875, 0.125, 0.218], ["P", 0.625, 0.875, 0.218], ["P", 0.875, 0.625, 0.218], ["Ga", 0.0, 0.25, 0.1744], ["Ga", 0.25, 0.0, 0.1744], ["Ga", 0.0, 0.75, 0.1744], ["Ga", 0.25, 0.5, 0.1744], ["Ga", 0.5, 0.25, 0.1744], ["Ga", 0.75, 0.0, 0.1744], ["Ga", 0.5, 0.75, 0.1744], ["Ga", 0.75, 0.5, 0.1744], ["P", 0.125, 0.125, 0.1308], ["P", 0.375, 0.375, 0.1308], ["P", 0.125, 0.625, 0.1308], ["P", 0.375, 0.875, 0.1308], ["P", 0.625, 0.125, 0.1308], ["P", 0.875, 0.375, 0.1308], ["P", 0.625, 0.625, 0.1308], ["P", 0.875, 0.875, 0.1308], ["Ga", 0.992, 0.0048, 0.085], ["Ga", 0.2446, 0.2564, 0.087], ["Ga", 0.0037, 0.5004, 0.0865], ["Ga", 0.2527, 0.7546, 0.0867], ["Ga", 0.4925, 0.0005, 0.087], ["Ga", 0.7456, 0.2479, 0.086], ["Ga", 0.4985, 0.4984, 0.0869], ["Ga", 0.7503, 0.7529, 0.0876], ["P", 0.1269, 0.3798, 0.0389], ["P", 0.3589, 0.1236, 0.0448], ["P", 0.1347, 0.8903, 0.0433], ["P", 0.3749, 0.6249, 0.0417], ["P", 0.623, 0.3759, 0.0421], ["P", 0.8508, 0.1153, 0.0383], ["P", 0.6194, 0.8743, 0.0437], ["P", 0.8795, 0.6322, 0.0453], ["Ga", 0.9718, 0.2642, 0.0034], ["Ga", 0.2136, 0.0411, 0.9929], ["Ga", 0.017, 0.7542, 0.0058], ["Ga", 0.2319, 0.5333, 0.995], ["Ga", 0.4921, 0.2423, 0.0051], ["Ga", 0.6866, 0.0002, 0.9874], ["Ga", 0.5315, 0.7198, 0.0022], ["Ga", 0.7735, 0.4885, 0.0031], ["O", 0.1165, 0.6426, 0.446], ["O", 0.585, 0.6179, 0.8854], ["O", 0.4728, 0.9136, 0.4654], ["Hf", 0.1087, 0.9597, 0.6496], ["O", 0.6469, 0.127, 0.8003], ["O", 0.7576, 0.8749, 0.5643], ["O", 0.7828, 0.0804, 0.6206], ["O", 0.7435, 0.6655, 0.5041], ["Hf", 0.7511, 0.1949, 0.8539], ["O", 0.0416, 0.9612, 0.5896], ["O", 0.4239, 0.3219, 0.8766], ["O", 0.2211, 0.5334, 0.5535], ["Hf", 0.9436, 0.0205, 0.9361], ["O", 0.0586, 0.1205, 0.9752], ["Hf", 0.7376, 0.7556, 0.6664], ["O", 0.2645, 0.7652, 0.4912], ["O", 0.323, 0.0675, 0.5129], ["O", 0.3167, 0.531, 0.9431], ["O", 0.5268, 0.1105, 0.7093], ["O", 0.3353, 0.5253, 0.7194], ["O", 0.7605, 0.165, 0.7134], ["O", 0.8247, 0.1283, 0.9082], ["O", 0.1397, 0.2524, 0.5532], ["O", 0.1, 0.1933, 0.4615], ["O", 0.5742, 0.1337, 0.8773], ["Hf", 0.5386, 0.4779, 0.8429], ["O", 0.6733, 0.618, 0.978], ["Hf", 0.2326, 0.9305, 0.8822], ["O", 0.0032, 0.8487, 0.9543], ["O", 0.8001, 0.6529, 0.6156], ["O", 0.237, 0.8323, 0.655], ["Hf", 0.8362, 0.4681, 0.6093], ["O", 0.5155, 0.7752, 0.9467], ["O", 0.0271, 0.6965, 0.785], ["O", 0.4062, 0.272, 0.5598], ["O", 0.96, 0.3979, 0.6476], ["O", 0.9333, 0.8688, 0.6695], ["Hf", 0.2716, 0.7157, 0.7094], ["Hf", 0.3876, 0.1373, 0.6623], ["O", 0.9221, 0.1922, 0.8282], ["Hf", 0.2716, 0.423, 0.8934], ["O", 0.6979, 0.3715, 0.6357], ["O", 0.6231, 0.2984, 0.5305], ["Hf", 0.3873, 0.8758, 0.5165], ["O", 0.5936, 0.8578, 0.7709], ["O", 0.3371, 0.8857, 0.733], ["O", 0.5782, 0.4959, 0.4773], ["Hf", 0.6275, 0.2605, 0.6854], ["O", 0.7585, 0.9011, 0.9458], ["Hf", 0.0952, 0.164, 0.8407], ["O", 0.3371, 0.0939, 0.8663], ["O", 0.1571, 0.4913, 0.793], ["Hf", 0.0546, 0.6963, 0.9147], ["O", 0.6628, 0.5135, 0.5683], ["Hf", 0.4648, 0.1807, 0.8258], ["O", 0.8822, 0.8811, 0.475], ["O", 0.5477, 0.0379, 0.5483], ["Sc", 0.3959, 0.6916, 0.907], ["Hf", 0.847, 0.0407, 0.6771], ["O", 0.0685, 0.0314, 0.8903], ["O", 0.099, 0.6279, 0.9757], ["Hf", 0.7009, 0.7171, 0.9253], ["O", 0.1543, 0.2917, 0.8803], ["Hf", 0.3965, 0.8126, 0.6164], ["O", 0.2042, 0.214, 0.788], ["Hf", 0.4661, 0.505, 0.6766], ["O", 0.8746, 0.3789, 0.9772], ["Hf", 0.6675, 0.7086, 0.5632], ["O", 0.3552, 0.5548, 0.8547], ["O", 0.229, 0.0907, 0.6226], ["Hf", 0.0899, 0.2894, 0.6707], ["Hf", 0.1822, 0.0653, 0.5567], ["O", 0.2514, 0.1568, 0.7052], ["Hf", 0.2339, 0.041, 0.7575], ["O", 0.3882, 0.2844, 0.96], ["O", 0.6106, 0.4169, 0.7177], ["O", 0.1035, 0.7903, 0.8606], ["O", 0.2865, 0.8987, 0.572], ["O", 0.5589, 0.1811, 0.6245], ["Hf", 0.4851, 0.1737, 0.5091], ["O", 0.1054, 0.9371, 0.7229], ["O", 0.4552, 0.9742, 0.636], ["Hf", 0.5609, 0.3479, 0.5888], ["O", 0.244, 0.7827, 0.9229], ["O", 0.4868, 0.758, 0.5541], ["Hf", 0.9667, 0.8218, 0.7377], ["O", 0.6046, 0.1408, 0.4581], ["O", 0.6007, 0.7988, 0.62], ["O", 0.1648, 0.993, 0.8147], ["O", 0.3821, 0.3138, 0.4657], ["O", 0.3029, 0.7048, 0.7774], ["Hf", 0.0271, 0.5321, 0.7484], ["Hf", 0.2662, 0.3812, 0.5781], ["Sc", 0.1284, 0.6289, 0.5116], ["O", 0.4365, 0.3448, 0.795], ["O", 0.0136, 0.1189, 0.6697], ["O", 0.3936, 0.6739, 0.6603], ["O", 0.4433, 0.3138, 0.6757], ["Hf", 0.4333, 0.1498, 0.9211], ["O", 0.4366, 0.4668, 0.6106], ["Hf", 0.1829, 0.6544, 0.825], ["O", 0.8413, 0.955, 0.7465], ["Sc", 0.9985, 0.3063, 0.5076], ["O", 0.0939, 0.6666, 0.7079], ["O", 0.8783, 0.4016, 0.5534], ["Sc", 0.2757, 0.3747, 0.7624], ["Hf", 0.9321, 0.882, 0.5387], ["O", 0.826, 0.6984, 0.7217], ["O", 0.2978, 0.0236, 0.9417], ["O", 0.6191, 0.6292, 0.689], ["O", 0.0502, 0.0115, 0.5109], ["Hf", 0.705, 0.5565, 0.7444], ["O", 0.5667, 0.1125, 0.9703], ["O", 0.1308, 0.5567, 0.88], ["Hf", 0.6567, 0.0162, 0.7483], ["O", 0.0034, 0.7249, 0.5414], ["O", 0.1116, 0.3817, 0.7233], ["Hf", 0.4243, 0.848, 0.79], ["O", 0.6009, 0.5741, 0.7941], ["O", 0.8601, 0.4715, 0.7553], ["Hf", 0.6274, 0.9985, 0.6038], ["O", 0.2226, 0.3518, 0.6373], ["O", 0.8699, 0.6736, 0.9105], ["O", 0.8222, 0.3239, 0.4741], ["O", 0.6893, 0.9305, 0.6815], ["O", 0.3702, 0.8227, 0.8523], ["O", 0.6744, 0.3579, 0.8505], ["O", 0.4081, 0.0358, 0.7878], ["Hf", 0.7231, 0.4526, 0.5079], ["O", 0.0362, 0.4661, 0.4879]]}, "definitions": "The barrier for holes is the channel's valence edge less the insulator's, and that for electrons is the insulator's conduction edge less the channel's. By our own rule, the glass's valence edge passes over one filled level for every 20 anions, which in oxides usually puts it 0.2 to 0.7 eV under the highest, and with nitrogen can put it further. Its conduction edge passes over up to as many empty levels that are spread over fewer than ten atoms.", "run_times": ["r²SCAN and HSE06 on the channel's crystal in our DFT code (8 atoms): 15 s on 16 vCPUs (AMD EPYC).", "melt, quench and vibrations of the glass with PET-MAD, 6 runs (106 atoms): 2,211 to 2,326 s each on 4 vCPUs (AMD EPYC).", "r²SCAN relaxation of the glass in our DFT code, 6 runs (106 atoms): 157 to 809 s each on 16 vCPUs (AMD EPYC, Intel Xeon).", "levels of the glass in our DFT code, once with HSE06 and twice with dielectric-dependent PBE0, 6 runs (106 atoms): 526 to 819 s each on 16 vCPUs (AMD EPYC, Intel Xeon).", "melt and quench of the insulator on the channel with PET-MAD, 10 runs (218 atoms): 744 to 1,340 s each on 16 vCPUs (AMD EPYC, Intel Xeon).", "r²SCAN relaxation of the stack in our DFT code, 10 runs (218 atoms): 202 to 871 s each on 16 vCPUs (AMD EPYC, Intel Xeon)."]}